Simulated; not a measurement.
{"formula": "Na2SrGeS4", "space_group": "R3c", "property": "relaxed structure and ground state", "method": {"name": "r²SCAN", "program": "ABINIT 10.8.3", "in_general": "The crystal is relaxed with density functional theory in ABINIT, a plane-wave PAW code, using r²SCAN, a meta-GGA functional, with spin. DFT starts from a learned potential's guess (PET-MAD or PET-OMat) where that lies near the starting structure, and from the starting structure too where the guess goes far. A few collinear magnetic orders are tried wherever a moment survives, and the relaxation keeps the starting symmetry unless such an order lowers it. All this is at 0 K, for perfectly ordered crystals, without zero-point energy, spin–orbit coupling, a Hubbard U or long-range dispersion forces. ABINIT's PAW files are the JTH set, which was made with PBE."}, "structure": {"cell": {"a": 23.698, "c": 6.956}, "sites": [["Na", "18b", 0.0063, 0.4648, 0], ["Na", "18b", 0.0675, 0.3581, 0.814], ["Sr", "18b", 0.1448, 0.0102, 0.274], ["Ge", "18b", -0.0003, 0.1908, 0.7776], ["S", "18b", 0.0021, 0.2533, 0.5322], ["S", "18b", 0.0081, 0.1061, 0.6816], ["S", "18b", 0.0741, 0.2531, 0.9918], ["S", "18b", 0.1855, 0.4261, 0.6113]], "relaxed_in": "r²SCAN", "starting_structure": "a measured one from the Crystallography Open Database", "before_relaxation": {"space_group": "R3c", "cell": {"a": 23.543, "c": 6.946}, "sites": [["Na", "18b", 0.0043, 0.465, 0], ["Na", "18b", 0.0636, 0.3544, 0.8247], ["Sr", "18b", 0.1475, 0.0087, 0.2852], ["Ge", "18b", 0.0008, 0.1892, 0.7867], ["S", "18b", 0.0023, 0.2504, 0.5418], ["S", "18b", 0.0067, 0.1022, 0.6912], ["S", "18b", 0.0779, 0.2486, 0.9951], ["S", "18b", 0.1849, 0.4273, 0.6203]]}}, "values": {"volume_Å3_per_atom": 23.49, "density_g_per_cm3": 2.96, "formation_energy_eV_per_atom": -1.383, "band_gap_eV": 3.12, "least_direct_gap_eV": 3.12, "magnetic_order": "none"}, "measured": ["Measured at an unlisted temperature: a = 23.543 Å and c = 6.946 Å (Wu et al., Chemical Science, 2019; COD 1550650). The relaxed volume is 1.5% larger. In the measured cell, the relaxed fractional coordinates put every atom within 0.18 Å of its measured place."], "notes_on_the_results": {"notes": ["Relaxed Na₂SrGeS₄: space group R3c, 48 atoms in the primitive cell, 23.49 Å³ per atom, 2.96 g/cm³", "Neighbours: Na1 has 6 S at 2.82 to 2.99 Å [NaS₆ octahedron, angles 78 to 100°]. Na2 has 6 S at 2.81 to 3.30 Å. Sr has 7 S at 3.00 to 3.22 Å. Ge has 4 S at 2.21 to 2.24 Å [GeS₄ tetrahedron, angles 103 to 114°]. S1 has 1 Ge at 2.24 Å, 5 Na at 2.89 to 3.30 Å and 1 Sr at 3.22 Å. S2 has 1 Ge at 2.22 Å and 3 Sr (1 at 3.00, 1 at 3.03 and 1 at 3.06 Å). S3 has 1 Ge at 2.21 Å, 4 Na (1 at 2.84, 2 at 2.85 and 1 at 3.13 Å) and 1 Sr at 3.18 Å. S4 has 1 Ge at 2.23 Å, 3 Na (1 at 2.81, 1 at 2.82 and 1 at 2.99 Å) and 2 Sr at 3.13 Å. The shortest Na–Na distance is 3.36 Å, Na–Ge 3.42 Å, Sr–Ge 3.67 Å and Na–Sr 3.67 Å.", "DFT ends in this structure both from the starting structure and from a learned potential's guess.", "Formation energy: −1.383 eV per atom, from bcc Na (space group Im-3m), fcc Sr (space group Fm-3m, ferromagnetic in r²SCAN, unlike the real metal; the moments lower it by about 8 meV per atom), Ge (space group Fd-3m) and orthorhombic S₈ (space group Fddd).", "Magnetism: no moments survive from a start with parallel spins.", "Band gap (r²SCAN): 3.12 eV, direct, at Γ."]}, "run_times": {"this_calculation": ["The learned potential PET-MAD, first guess at the structure, which DFT may not use (48 atoms): 16 s on 4 vCPUs (Intel Xeon).", "ABINIT, r²SCAN single point, 3 runs (48 atoms): from 42 min to 53 min (both of those: 5 k-points, spin-polarised, light settings) on 16 vCPUs, summing to 2.4 h.", "The learned potential PET-OMat, finite-difference Hessian to precondition DFT's relaxation, 2 runs (48 atoms): 15 to 17 s each on 4 vCPUs (Intel Xeon).", "ABINIT, r²SCAN relaxation, 2 runs (48 atoms): 70 min (5 k-points, 3 steps) and 2.9 h (4 k-points, 5 steps) on 16 vCPUs.", "ABINIT, r²SCAN single point with band energies, unfinished (48 atoms, 8 k-points): 76 min on 16 vCPUs (AMD EPYC).", "ABINIT, r²SCAN single point with band energies (48 atoms, 20 k-points, bands at 29 k-points): 78 min on 16 vCPUs (AMD EPYC).", "Together these used 146 vCPU-hours."]}}